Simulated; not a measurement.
{"formula": "TlErCdCl6", "space_group": "P-31c", "property": "refractive index and optical absorption", "method": {"name": "r²SCAN+rVV10 by independent particles, moved to HSE06's gap, without excitons, local fields, phonons or spin–orbit coupling", "program": "our DFT code", "known_error": "We have no test with 4f electrons held in the core, and in our tests on 54 other crystals with direct gaps over 1.2 eV, it missed the refractive index measured below the gap by 3% on average."}, "notes": ["If p, d or f levels of Tl form a band edge, spin–orbit coupling mixes them, which can brighten a weak or forbidden transition, though not one that parity forbids, and can shrink the spread between polarisations. The 4f electrons of Er are held in the core, so every transition from or to them is missing, and the real crystal can absorb light below these onsets.", "The onsets rest on HSE06's gap, which is too narrow in such halides, and leave out excitons, which lower a real edge and so take back part of that error. In our tests on five, that gap lay from 1.5 eV under the measured edge of absorption to 0.3 above it.", "In our tests on five halides of Tl or Pb, HSE06's gap with the coupling was 0.4 to 1.0 eV narrower than the measured one.", "The remaining notes are on the crystal's structure and ground state.", "Er is calculated as trivalent, with its 4f electrons held in the core, so their moment and levels are left out. Its PAW file is pslibrary's, regenerated with an added f projector that was set by agreement with VASP.", "The gap in r²SCAN+rVV10 is usually too narrow, but the 4f levels that are left out, above all Pr's and Tb's, can really lie inside a wide gap, and make the real one narrower still.", "The ground state's values with spin–orbit coupling are our DFT code's without it, plus the changes that VASP finds in r²SCAN, since our DFT code can't add it with our PAW files that hold 4f electrons in the core."], "structure": {"cell": {"a": 6.83, "c": 13.353}, "sites": [["Tl", "2b", 0, 0, 0], ["Er", "2c", "1/3", "2/3", 0.25], ["Cd", "2d", "2/3", "1/3", 0.25], ["Cl", "12i", 0.0021, 0.3775, 0.1369]], "relaxed_in": "r²SCAN+rVV10", "starting_structure": "a calculated one from the Alexandria database"}, "values": {"refractive_index_at_long_wavelengths": 1.8, "electronic_permittivity": 3.25, "refractive_index_at_589_nm": 1.84, "birefringence_at_long_wavelengths": 0.006, "birefringence_at_589_nm": 0.006, "abbe_number": 31, "onset_of_direct_absorption_at_1_per_μm_eV": 5.0, "onset_above_band_gap_eV": 0.29, "onset_of_direct_absorption_at_10_per_μm_eV": 5.79, "direct_absorption_at_589_nm_per_μm": 0, "efficiency_of_an_ideal_solar_cell_0.5_μm_thick_by_direct_absorption_percent": 0.0}, "ground_state": {"method": "r²SCAN+rVV10", "program": "our DFT code", "energy_above_hull_meV_per_atom": 29, "magnetic_order_without_4f_moments": "none"}, "notes_on_the_results": {"notes": ["Every transition is moved up by 0.66 eV, which makes the least direct gap 4.70 eV, as in HSE06. That is also its band gap.", "The transition across r²SCAN+rVV10's least direct gap, at Γ, is weak: its Kane energy 2|p|²/m is 0.70 eV, as a mean over polarisations (0.00 across c and 2.1 along c). The first transition at that point whose mean Kane energy is 1 eV or more lies 1.05 eV higher.", "Some polarisation reaches 1 per μm at 4.74 eV, and at 5.14 eV all of them do, a spread of 0.40 eV. By axis, it is first reached at 5.14 eV across c and 4.74 eV along c.", "Up to 12 eV, the mean ε₂, smoothed by 0.1 eV, has peaks of 0.51 at 5.4 eV, 3.6 at 6.1 eV, 4.9 at 7.0 eV and 4.5 at 9.9 eV."]}, "run_times": {"this_property": ["Our DFT code, HSE06 single point with band energies (18 atoms, 12 k-points, bands at 3 k-points): 2.2 min on 16 vCPUs (Intel Xeon).", "Our DFT code, r²SCAN+rVV10 single point with independent-particle optics (18 atoms, 48 k-points, 191 bands, k·p interpolation between the k-points): 3.1 min on 4 vCPUs (Intel Xeon).", "Our DFT code, r²SCAN+rVV10 single point with independent-particle optics (18 atoms, 48 k-points, 1 k-point for the optics, 56 empty bands): 84 s on 4 vCPUs (Intel Xeon).", "Together these used 53 vCPU-minutes."]}}